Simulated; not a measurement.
{"film": "amorphous InGaZnO₄", "defect": "an oxygen vacancy", "series": "Oxygen vacancies in amorphous InGaZnO₄, from site to site", "method": "Plane-wave PAW DFT in our DFT code, at the one k-point (¼, ¼, ¼) and at the film's own fixed lattice. r²SCAN found the structures, with the middle of a smooth cutoff at 330 eV in the searches and then at 540 eV. HSE06, DD-PBE0 and HISS are single points at those structures, at 510 eV. DD-PBE0 has 1/ε∞ = 0.276 of exact exchange, by the film's calculated ε∞, and HISS is a double range-separated hybrid. An even number of electrons was relaxed without spin, and then tested for a lower magnetic state in r²SCAN, but in the hybrids only at saddles with a narrow gap. \"HSE06, relaxed\" is no single point, but has each structure converged again in HSE06. At each charge DFT relaxed starting structures about the site, and for a full shell that stayed there a learned potential proposed more. The lowest form at the site was taken, which needn't be the lowest in the cell. Where hops were searched, it then settled, step by step, into any lower minimum that it reaches with its electrons kept, either over less than 0.2 eV or, if that minimum is no hop away, by a way no higher than its lowest hop. Values are for the settled form unless they say otherwise. A vacancy lies at that O site of the perfect film which is left over when all O are matched to those by the least movement, so it can move while trapped electrons stay on some of the same metals. An ionised one often settles at another site, and its main level then includes that move. Annealing, which wasn't done, would let an ionised one find lower sites and the glass close up further about it, and so raise its levels. A formation energy has the Fermi level at the conduction edge, counts O from ½O₂ and H from ½H₂ at rest, and has Kumagai and Oba's correction for a charge's images. A level (q/q′) is the Fermi level at which those charges tie. Levels are counted from the same method's conduction edge in the perfect cell, with its atoms at rest, so a negative one is in the gap and a positive one in the band. That edge is at Γ, from a 2×2×2 mesh. Electrons that spread over more than a quarter of the atoms are the band's, and give no value. Atoms' shares and charges, lengths and harmonic wavenumbers are r²SCAN's. A free energy adds the ideal gas and three modes for each atom that comes or goes, and no other change in the film's vibrations or edges. To see whether the glass itself had relaxed, each full shell's form was undone, with any missing O put back in the best of up to 25 holes. A form one hop away wasn't, and may include such a gain. It's the end of one of the lowest few hops, and others may end lower. In, Ga and Zn count as bonded to O within 2.65, 2.35 and 2.5 Å, and to H within 2.45, 2.2 and 2.25. A bond to O is broken or made if it passes that by 0.15 Å on both sides. Coordinates are in Å from the O, the vacant site, the H or the middle of two H.", "film's_making": "The film is modelled by 8 cubic, periodic and stoichiometric cells of 168 atoms, with no surface and no hydrogen of their own. A learned potential cooled each from a melt, at 10 K/ps from 1,900 to 700 K, at no pressure. r²SCAN relaxed the cells to zero pressure, though a cube keeps a shear stress of about 1 GPa, and aged them: it put a vacancy (neutral, and +2) or a proton at each O, or a hydride beside each metal atom, relaxed, undid that and relaxed again, and kept any form that was over 0.04 eV lower with no O–O or metal–metal bond. A wider search can still find lower ones. A sputtered or ALD film isn't made so, and its structure may differ.", "known_errors": "At 34 sites r²SCAN's search was repeated with twice the effort and another seed. Of their 60 forms, 49 kept their energy within 0.05 eV. Seven came out lower, by up to 0.4 eV (about 30% of r²SCAN's gap), and four higher, by up to 0.75. Forms in five compositions were relaxed again in cells eight times as large, in r²SCAN at the lower cutoff and with no new search. Some bare vacancies then gave their electrons to the band, and fell by 0.4 to 1.5 eV (30% of r²SCAN's gap or more), so the small cell can hold forms that a film wouldn't. They were all three neutral ones whose filled level lay within 0.3 eV of the conduction edge, three of 13 from there to 0.7, and seven of nine at +1 within 0.6, but none of 13 deeper forms. With electrons kept at the defect, 39 levels moved by 0.05 eV (root mean square; 4% of that gap), and 81 formation energies by 0.06, but 20 others, in which more than five atoms move over 0.5 Å, by 0.18 (15%). At the same structures, 16 r²SCAN levels differed in VASP by 0.04 eV, and 40 formation energies by 0.07 (root mean squares; 3 and 5% of the gap). From each method's conduction edge, 29 levels lay on average 0.57 eV higher in r²SCAN than in the RPA with G₀W₀'s edge, and 0.40 higher in HSE06 (19 and 14% of G₀W₀'s gap). DD-PBE0's and HISS's differed from the RPA's by 2 and 5% of it (root mean squares), though their gaps are 17% wider. Where the ionised vacancy barely stays at its site, how far it settles depends on the search. ", "lab_check": "We found no measured thermodynamic level or formation energy of this defect in an amorphous film, so those and their trends with composition are unchecked. In crystalline ZnO, each method makes the vacancy deep, with no stable +1 charge, as is observed. Its filled level's depth there was 32% (1.0 eV) less than its absorption peak's energy in HSE06, which misses our bar of 0.8 eV, and 9 to 11% less in DD-PBE0 and HISS. With no bar set, 53 neutral vacancies' filled levels in amorphous InGaZnO₄ were compared with the mean optical depths of states in two sorts of transistor, which were put down to vacancies only by comparison with DFT. On average HSE06's were 17 and 31% too shallow, DD-PBE0's 36 and 13% too deep, and HISS's within 15%. HSE06's gap of amorphous InGaZnO₄ is 21% under measured ones, and DD-PBE0's and HISS's are 8 to 9% over.", "cell": {"atoms": "In24 Ga24 Zn24 O96", "side_Å": 12.92, "film's_density_g/cm³": 5.84}, "site": "cell 3, site 110 (In2Zn), an O that was chosen at random, apart from its cell's others", "that_O_in_the_perfect_film": {"its_metals_(and_how_many_O_each_has)": "Zn at 1.96 Å (4 O), In at 2.03 Å (5 O), In at 2.08 Å (5 O)", "Bader_charge_e": -1.25, "electron's_potential_energy_over_the_mean_at_O_eV": 0.21, "atoms_within_3.5_Å_xyz": "O 0.00 0.00 0.00; Zn 1.16 1.38 -0.76; In -0.83 -1.47 -1.12; In -0.83 -0.33 1.88; O -1.24 -2.43 0.86; O -0.27 2.35 -1.80; O 1.23 2.69 0.63; O -0.13 -0.74 -3.07; O -0.18 1.47 2.94; O 2.35 0.05 2.34; O -1.87 2.63 0.94; Ga -0.21 2.88 1.75; O -2.85 0.11 2.00"}, "cell's_gap_eV": {"r²SCAN": 1.26, "HSE06": 2.38, "DD-PBE0": 3.33, "HISS": 3.27, "HSE06, relaxed": 2.4}, "calculated_static_permittivity_in_the_correction": 13.1, "charges": [{"charge": "+2", "starting_structures": "26, of which 2 went to another place or bonding", "film's_change": {"furthest_move": "O by 1.44 Å", "move_over_0.5_Å": "7 O, 1 Ga and 1 Zn", "bonds_broken": "2 In–O, 1 Ga–O and 4 Zn–O", "bonds_made": "2 In–O, 2 Ga–O and 1 Zn–O"}, "atoms_within_3.5_Å_xyz": "O -0.21 -1.43 0.67; In -0.79 -1.20 -1.24; O -0.59 1.27 -1.47; In -0.81 -0.15 2.14; Zn 1.24 1.82 -1.01; O 1.17 2.82 0.53; O -0.01 1.62 2.83; O -0.09 -0.83 -3.20; O -1.89 2.58 0.89; O 2.43 0.04 2.31; Ga -1.78 2.69 -0.92", "formation_energy_eV": {"r²SCAN": 3.07, "HSE06": 3.19, "DD-PBE0": 4.01, "HISS": 4.13, "HSE06, relaxed": 3.21}, "of_which_the_images'_correction_in_r²SCAN_eV": 0.33}, {"charge": "+1", "starting_structures": "2, of which 1 gave electrons to the conduction band", "trapped_electrons": {"of_the_highest_filled_level": "In with 4 O has 27% (and gains 0.41 e), In with 4 O has 14% (and gains 0.22 e)", "closest_of_those_metals": "In–In at 3.15 Å, against 3.21 in the perfect film"}, "film's_change": {"furthest_move": "O by 0.67 Å", "move_over_0.5_Å": "1 O and 1 Zn", "bonds_broken": "1 In–O", "bonds_made": "1 Ga–O"}, "trapped_electrons'_Kohn–Sham_level_eV": {"r²SCAN": -1.09, "HSE06": -1.71, "DD-PBE0": -2.59, "HISS": -2.32, "HSE06, relaxed": -1.66}, "formation_energy_eV": {"r²SCAN": 3.88, "HSE06": 3.97, "DD-PBE0": 4.42, "HISS": 4.71, "HSE06, relaxed": 4.0}, "of_which_the_images'_correction_in_r²SCAN_eV": 0.14}, {"charge": "0", "starting_structures": "28, of which 6 gave electrons to the conduction band", "trapped_electrons": {"of_the_highest_filled_level": "In with 4 O has 24% (and gains 0.71 e), In with 4 O has 15% (and gains 0.41 e)", "closest_of_those_metals": "In–In at 2.81 Å, against 3.21 in the perfect film"}, "film's_change": {"furthest_move": "Zn by 0.61 Å", "move_over_0.5_Å": "1 Zn", "bonds_made": "1 Ga–O"}, "atoms_within_3.5_Å_xyz": "In -0.74 -1.24 -0.96; In -0.87 -0.37 1.72; Zn 1.38 1.91 -1.02; O -0.31 2.27 -1.79; O 1.27 2.68 0.65; O -1.29 -2.59 1.00; O -0.09 -0.67 -3.05; O -0.19 1.42 2.86; O 2.36 0.03 2.28; O -1.86 2.60 0.90; Ga -0.23 2.88 1.74", "trapped_electrons'_Kohn–Sham_level_eV": {"r²SCAN": -1.0, "HSE06": -1.65, "DD-PBE0": -2.51, "HISS": -2.21, "HSE06, relaxed": -1.68}, "formation_energy_eV": {"r²SCAN": 3.22, "HSE06": 3.01, "DD-PBE0": 3.05, "HISS": 3.36, "HSE06, relaxed": 3.03}}], "level_(+2/0)_from_the_conduction_edge_eV": {"r²SCAN": 0.08, "HSE06": -0.09, "DD-PBE0": -0.48, "HISS": -0.39, "HSE06, relaxed": -0.09}, "stable_charge_at_the_conduction_edge,_before_any_hop": {"r²SCAN": "+2", "HSE06": "0", "DD-PBE0": "0", "HISS": "0", "HSE06, relaxed": "0"}, "those_methods_agree_on_it": false, "levels_with_every_charge_at_the_chosen_site_eV": {"(+2/+1)": {"r²SCAN": 0.82, "HSE06": 0.79, "DD-PBE0": 0.41, "HISS": 0.57, "HSE06, relaxed": 0.79}, "(+1/0)": {"r²SCAN": -0.67, "HSE06": -0.96, "DD-PBE0": -1.37, "HISS": -1.35, "HSE06, relaxed": -0.97}}, "correlation_energy_U_there,_the_second_electron's_level_less_the_first's_eV": {"r²SCAN": -1.48, "HSE06": -1.75, "DD-PBE0": -1.79, "HISS": -1.92, "HSE06, relaxed": -1.76}, "notes": ["At charge +2, the film doesn't go back once the defect is undone, but in r²SCAN stays 0.46 eV over where it began."], "note_on_the_runs": "A run of rough relaxations has up to four, with the time of all and the steps of the longest.", "run_times": ["rough r²SCAN relaxations of a search, in our DFT code, 16 runs (167 to 168 atoms): 67 to 482 s each on 4 vCPUs (AMD EPYC).", "relaxations with a learned potential, and not DFT, 2 runs (167 atoms): 6 s each on one shared H100.", "rough r²SCAN relaxations of a search, in our DFT code, 10 runs (167 to 168 atoms): 38 to 563 s each on 8 vCPUs (AMD EPYC).", "r²SCAN relaxation and single point, in our DFT code, 6 runs (167 to 168 atoms): 182 to 408 s each on 8 vCPUs (AMD EPYC).", "single points in HSE06, DD-PBE0, HISS, with the search for lower states, in our DFT code, 4 runs (167 to 168 atoms): 38 to 133 s each on one H200.", "HSE06 relaxation and single point, in our DFT code, 4 runs (167 to 168 atoms): 21 to 53 s each on one H200.", "the molecule O₂ in each method, in our DFT code (2 atoms): 231 s on 8 vCPUs (AMD EPYC).", "r²SCAN force constants by finite differences, in our DFT code (168 atoms): 258 s on 8 vCPUs (AMD EPYC).", "single points in r²SCAN, HSE06, DD-PBE0, HISS, with the search for lower states, in our DFT code (168 atoms): 125 s on one H200.", "single points in HSE06, with the search for lower states, in our DFT code (168 atoms): 37 s on one H200."]}